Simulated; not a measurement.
{"formula": "BaSm2ZnO5", "space_group": "Pnma", "property": "lattice thermal conductivity", "of": {"temperature_K": 600}, "method": {"name": "the phonons' Boltzmann equation with three-phonon, four-phonon and isotope scattering, and wave-like tunnelling between branches, on forces from r²SCAN", "program": "Our DFT code, phono3py 4.13 and FourPhonon 1.3, with our own scripts for the force constants", "known_error": "In our tests near 300 K, some in PBEsol, crystals that were too anharmonic for this method or had imaginary modes came out at 0.3 to 4 times the measured value."}, "notes": ["An element's sites are numbered in the order in which the structure lists them.", "Wavevectors q are in the reciprocal axes of the conventional cell.", "Our tests of these vibrations against measurement had no crystal with a partly filled 4f shell in the core.", "The remaining notes are on the crystal's structure and ground state.", "Sm is calculated as trivalent, with its 4f electrons held in the core, so their moment and levels are left out. Its PAW file is pslibrary's, regenerated with an added f projector that was set by agreement with VASP.", "Sm's empty 4f level may really lie below the conduction band, and narrow the gap.", "The gap in r²SCAN is usually too narrow, unless a real 4f level lies inside it."], "caution": "Some of these results are doubtful; see the notes after them.", "values": {"conductivity_W_per_m_K": null}, "structure": {"cell": {"a": 12.556, "b": 5.808, "c": 7.204}, "sites": [["Ba", "4c", 0.0988, 0.25, 0.0764], ["Sm", "4c", 0.2074, 0.25, 0.6186], ["Sm", "4c", 0.4251, 0.25, 0.8989], ["Zn", "4c", 0.3498, 0.25, 0.3089], ["O", "4c", 0.4011, 0.25, 0.5676], ["O", "8d", 0.0654, 0.5065, 0.6691], ["O", "8d", 0.2247, 0.0048, 0.3532]], "relaxed_in": "r²SCAN", "starting_structure": "a measured one from the Crystallography Open Database"}, "ground_state": {"method": "r²SCAN", "program": "our DFT code", "energy_above_hull_meV_per_atom": 0, "magnetic_order_without_4f_moments": "none"}, "notes_on_the_results": {"notes": ["The conductivity isn't settled, since at 600 K the calculated widths of its phonons are on average 8.5% of their frequencies, and we trust this perturbation theory only up to 8%. The fitted force constants give no imaginary phonon.", "The solution itself came to 1.56 W/(m K), as a mean over directions. That and the figures below may be far off, and count as no values. In our tests, crystals that were too anharmonic mostly came out at 0.4 to 0.9 times their measured conductivities, but CuI at 4 times. The force constants were fitted to the forces in 40 randomly displaced supercells, with Born charges found by perturbation theory in our DFT code with r²SCAN.", "By direction, the solution came to 1.33 W/(m K) along a, 1.87 along b and 1.47 along c.", "The heat capacity is 2.72 MJ/(m³ K). In displacements as large as classical thermal motion's, the cubic forces are 21% of the harmonic ones. The strongest bonds set that figure, which says little of a loosely held atom. Over all the modes, most of which carry little heat, the phonons' widths are on average 8.5% of their frequencies. Four-phonon collisions make 22% of the scattering of those that carry the heat.", "Half of the heat is carried by phonons below 51 cm⁻¹, and nine tenths below 237, in a spectrum that reaches 597. Half is carried by free paths of over 11 nm, in modes that hold 0.45% of the heat capacity. Half is carried by phonons that are faster than 2.6 km/s, and half by those that live longer than 4.3 ps. These medians follow whichever modes still carry the heat, so more scattering can raise them.", "By frequency, in steps of 50 cm⁻¹ from zero, the shares of the heat are 50, 27, 9, 3, 2, 2, 3 and 2%, with 3% above 400. By branch, counted from the lowest at each wavevector, the first 6 carry 21, 23, 17, 3, 7 and 0%, and the other 102 together 30%.", "These are the 8 modes with the largest shares of the heat on this mesh of 147 wavevectors, each with its number of equivalent wavevectors, its frequency, speed and lifetime, and their joint share: branch 3 at q = (0, 0, 1/7), ×2, 35 cm⁻¹, 5.2 km/s, 12 ps, 5.4%; branch 3 at q = (0, 1/7, 0), ×2, 48 cm⁻¹, 5.5 km/s, 6.1 ps, 4.5%; branch 3 at q = (0, 1/7, 1/7), ×4, 56 cm⁻¹, 4.7 km/s, 5.1 ps, 4.3%; branch 5 at q = (1/3, 0, 1/7), ×4, 59 cm⁻¹, 4.2 km/s, 5.6 ps, 4.1%; branch 2 at q = (0, 0, 1/7), ×2, 21 cm⁻¹, 3.1 km/s, 24 ps, 3.9%; branch 1 at q = (1/3, 1/7, 1/7), ×8, 37 cm⁻¹, 2.6 km/s, 6.5 ps, 3.1%; branch 2 at q = (0, 1/7, 0), ×2, 22 cm⁻¹, 2.6 km/s, 16 ps, 2.8%; branch 1 at q = (0, 0, 1/7), ×2, 18 cm⁻¹, 2.6 km/s, 23 ps, 2.7%. The modes nearest Γ also stand for the longer waves that the mesh misses, so their shares, and those of the lowest frequencies, depend on the mesh. The four-phonon rates are sampled at random, so the lifetime and share of a mode that is scattered mostly that way can be far off.", "It would be 18% higher without four-phonon scattering, the same with one isotope of each element, and the same by relaxation times, which treat every collision as resisting the flow. Tunnelling between modes gives 45% of it, or 0.70 W/(m K), which is left out of the shares of the heat above. Our own correction for the longest sound waves, which phono3py's mesh samples poorly, gives 10% of the conductivity. In grains of 100 nm, whose walls scatter every phonon, it is 1.42 W/(m K), or 91% as much. That includes 0.70 W/(m K) of tunnelling, which was calculated again with the walls' scattering added to the modes' widths. Of the heat in those grains, tunnelling aside, half is carried below 55 cm⁻¹ and nine tenths below 279, and the lowest three branches carry 55%. With tunnelling, the conductivity within such a grain is 1.25 W/(m K) along a, 1.73 along b and 1.28 along c. Tunnelling isn't calculated again for the mean values without four-phonon scattering and with one isotope of each element, but is held at 0.70 W/(m K).", "By the fitted force constants, the lowest optical mode at Γ is 48 cm⁻¹, moving the atoms mostly along b, with 47% of its kinetic energy on Sm (36% on Sm2 and 11% on Sm1), 26% on Ba and 20% on O (13% on O3); and the lowest mode of the waves that double the cell, at q = (1/2, 0, 0), is 26 cm⁻¹, moving the atoms mostly along b, with 52% of its kinetic energy on Sm (27% on Sm1 and 25% on Sm2), 22% on Ba, 15% on O and 11% on Zn. Under 40 cm⁻¹ the fit can be off by tens of cm⁻¹, and can hide a weak instability. A mode can be low because its atoms are heavy, so these shares needn't show which atom is held most loosely.", "At 600 K its phonons are strongly damped. Heat then also shifts their frequencies, which is left out, and can change the value by a third or more. The 4f levels of Sm, which scatter phonons and hold heat in a real crystal, are left out.", "A separate calculation of its harmonic spectrum, by frozen waves, found no imaginary mode at its own wavevectors."]}, "run_times": {"this_property": ["Drawing of randomly displaced supercells: 4 s on 4 vCPUs (AMD EPYC).", "Our DFT code, r²SCAN single point, 44 runs: from 11 s (108 atoms, 2 k-points) to 76 s (180 atoms, 6 k-points) on 16 vCPUs, summing to 20 min.", "Our DFT code, r²SCAN DFPT permittivity and Born charges with their ground state (36 atoms, 16 k-points, 72-point k-mesh for the field's response in a reduced basis): 8.8 min on 16 vCPUs (AMD EPYC).", "phono3py and FourPhonon, phonon Boltzmann transport with three-phonon scattering and randomly sampled four-phonon processes, after a fit of force constants to given forces (36 atoms, 147 three-phonon q-points): 8.7 min on 16 vCPUs (AMD EPYC).", "Together these used 9.9 vCPU-hours."]}}